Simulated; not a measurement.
{"formula": "NbIr4Al5", "space_group": "P4/mmm", "property": "orbital make-up of the electronic states", "method": {"name": "r²SCAN, with Löwdin's projections of the states", "program": "our DFT code", "known_error": "In our tests on 61 crystals, our DFT code and VASP agreed within 0.05 eV on a centre and 1 point on a share nine times in ten, but another choice of orbitals often changes a share by 10 to 60% of itself, and typically moves a centre by 0.1 eV, or by 0.3 for an early metal's d and 0.7 for a metal's p."}, "notes": ["Our DFT code projects the states on free atoms' orbitals, made orthogonal by Löwdin's method, and our own script averages over energy, so counts and shares are approximate.", "A shell's centre is the mean energy of the middle 80% of its filled states, over all its element's atoms, and its marks are the means around their 10% and 90% points. Its count includes its share of the bonds, so a formally empty shell has one too.", "Energies are from the Fermi level, and states are counted down to −12 eV, or −17 for Nb 4d and Al 3p. A shell may have gaps between its marks, so its centre is a mean and needn't be a level. Weight in a distant band can pull a mark far out, and the centre too.", "Densities of states are of both spins, and are converged to about 5%, except beside narrow peaks and in dips. Those at the Fermi level are averaged over about 0.1 eV, so beside a steep edge they take in its tail.", "The rest of the states lies in shells that aren't named, such as most elements' outer s, or in no orbital, as between the atoms. Most metals' empty p shells aren't projected on, so their neighbours' counts and shares take in part of that weight.", "These states are calculated without spin–orbit coupling, which would split Ir 5d."], "structure": {"cell": {"a": 2.964, "c": 15.995}, "sites": [["Nb", "1a", 0, 0, 0], ["Ir", "2g", 0, 0, 0.2153], ["Ir", "2g", 0, 0, 0.4056], ["Al", "1d", 0.5, 0.5, 0.5], ["Al", "2h", 0.5, 0.5, 0.1206], ["Al", "2h", 0.5, 0.5, 0.3098]], "relaxed_in": "r²SCAN", "starting_structure": "a calculated one from the Alexandria database"}, "values": {"filled_shells": {"Nb 4d": {"electrons_per_atom": 4.4, "centre_eV": -2.35, "lower_mark_eV": -5.2, "upper_mark_eV": -0.7}, "Ir 5d": {"electrons_per_atom": 8.2, "centre_eV": -4.1, "lower_mark_eV": -6.8, "upper_mark_eV": -2.1}, "Al 3p": {"electrons_per_atom": 2.1, "centre_eV": -5.2, "lower_mark_eV": -9.2, "upper_mark_eV": -1.9}}, "states_at_the_fermi_level_per_eV_per_atom": 0.2, "mean_states_per_eV_per_atom_in_ranges_from_the_fermi_level": {"−1.5 to 0 eV": 0.23, "−0.3 to 0 eV": 0.17, "0 to 0.3 eV": 0.3, "0 to 1.5 eV": 0.49}, "shares_at_the_fermi_level_percent": {"Ir 5d": 39, "Nb 4d": 32, "Al 3p": 18, "the rest": 11}, "states_at_the_fermi_level_per_eV_per_atom_of_its_element": {"Nb 4d": 0.64, "Ir 5d": 0.19, "Al 3p": 0.072}}, "ground_state": {"method": "r²SCAN", "program": "our DFT code", "energy_above_hull_meV_per_atom": 28, "magnetic_order": "none"}, "notes_on_the_results": {"notes": ["Within 1.5 eV of the Fermi level the density of states, per eV and atom and averaged over about 0.1 eV, is highest (0.63) at +0.70 eV. Within 1.5 eV of the Fermi level it is lowest (0.16) at −0.35 eV."]}, "run_times": {"this_property": ["Our DFT code, r²SCAN single point with density of states (10 atoms, 432 k-points, 2,420-point k-mesh for the density of states): 13 s on 16 vCPUs (AMD EPYC)."]}}